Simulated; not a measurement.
{"material": "amorphous Si₃₇Al₂₉Sr₂₇Ti₇ oxynitride with 34% N", "family": "silicate, aluminate and oxynitride glasses", "design": {"Al": 29, "Mg": 0, "Sr": 27, "La": 0, "Y": 0, "Sc": 0, "Ta": 0, "Ti": 7, "nitrogen": 34}, "nominal_atomic_percent": {"Si": 15.71, "Al": 12.32, "Sr": 11.47, "Ti": 2.97, "O": 37.97, "N": 19.56}, "method": "A learned potential (a NEP fitted to r²SCAN) cooled 15 melts of about 401 atoms from 3644 K at 7 K/ps in LAMMPS. Its dynamics became unstable in 1 more. Anions were kept from pairing in the melts, and any percentage of N in the name is of the anions. The densities and neighbours are the potential's, at 300 K, over the 15 that stayed amorphous. The mean coordination counts the anions around a cation, which lie within 2.4 Å of Al, 2.1 Å of Si, 3.3 Å of Sr and 2.55 Å of Ti, or 0.1 Å more for nitrogen. The neighbours are counted in the same way. The rest are means over small cells, which the potential quenched faster. r²SCAN in the DFT code relaxed the atoms without spin, in a cell whose volume the potential had set, and HSE06 was run on the result. A gap lies between a cell's highest filled and lowest empty levels at Γ, so tail and defect states count. The formation energy is from the elements' crystals and O₂ and N₂ molecules, with no correction. The quench is many orders of magnitude faster than any real melt's, and the glass has no hydrogen or pores, so a deposited film may be denser or lighter. This composition may crystallise, unmix or lose nitrogen when it is really melted.", "check_against_measurements": {"summary": "This method's density was compared with 56 measurements on bulk silicate, aluminate and oxynitride glasses, of which 23 were new after the potential's last refit. It was 4% low on average and 11% low at worst, in the only glass with Ta, and a change between two glasses was off by 3.7% (root mean square). Only one glass had Ti, and every one with nitrogen also had Mg, Sr, Sc, Y or La. The number density is the same quantity over the known mean mass, so it has the same errors. No deposited film was compared, and nor was any gap, formation energy or coordination number.", "properties": {"density": {"bar": "met", "least_change_taken_as_resolved": "8%"}, "number density": {"bar": "met", "least_change_taken_as_resolved": "8%"}}}, "density_g_per_cm3": {"mean": 3.381, "standard_error": 0.008}, "atoms_per_nm3": {"mean": 72.662, "standard_error": 0.161}, "mean_coordination": {"mean": 4.904, "standard_error": 0.01}, "formation_energy_ev_per_atom": {"mean": -2.452, "standard_error": 0.012}, "r2scan_gap_ev": {"mean": 2.677, "standard_error": 0.054}, "hse06_gap_ev": {"mean": 3.715, "standard_error": 0.054}, "each_glass_density_g_per_cm3": [3.368, 3.387, 3.432, 3.317, 3.399, 3.393, 3.356, 3.393, 3.362, 3.35, 3.38, 3.422, 3.375, 3.408, 3.376], "neighbours": {"Al": {"O": {"number": 2.694, "distance_angstrom": 1.796}, "N": {"number": 1.398, "distance_angstrom": 1.881}}, "Si": {"O": {"number": 2.066, "distance_angstrom": 1.658}, "N": {"number": 1.933, "distance_angstrom": 1.724}}, "Sr": {"O": {"number": 5.138, "distance_angstrom": 2.695}, "N": {"number": 1.952, "distance_angstrom": 2.844}}, "Ti": {"O": {"number": 2.419, "distance_angstrom": 1.953}, "N": {"number": 2.201, "distance_angstrom": 1.979}}}, "small_cells": {"asked": 6, "relaxed": 6, "with_hse06": 6, "whose_relaxation_ended_early": 0, "with_crystalline_order": 0}, "run_times": ["a learned potential's quench at 7 K/ps in LAMMPS, 4 melts to a run, 4 runs (400 to 403 atoms): 4,272 to 4,483 s each on 4 vCPUs (AMD EPYC).", "a learned potential's quench of 6 small cells in LAMMPS (80 atoms): 186 s on 4 vCPUs (Intel Xeon).", "r²SCAN relaxation, 6 runs (78 to 83 atoms): 29 to 74 s each on 16 vCPUs (AMD EPYC, Intel Xeon).", "r²SCAN single point, 6 runs (78 to 83 atoms): 7 to 9 s each on 16 vCPUs (AMD EPYC, Intel Xeon).", "HSE06 single point, 6 runs (78 to 83 atoms): 12 to 31 s each on 16 vCPUs (AMD EPYC, Intel Xeon)."]}